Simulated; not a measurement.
{"formula": "NaMn(SCN)3·3H2O", "space_group": "P-3", "property": "Bader charges", "method": {"name": "r²SCAN+rVV10, with Bader's analysis of the density", "program": "our DFT code", "known_error": "In our tests on over 100 crystals, our DFT code's and VASP's mean charges of an element differed by 0.01 e in the median, and by about 0.3 e at most, in perchlorates, where our DFT code's match a calculation with all the electrons."}, "notes": ["A Bader charge is not an oxidation state: in a salt it's usually smaller, and in an alloy it also counts how the atoms share the space.", "Our own script averages the atoms' charges, and gives any maximum of the density on a bond between two like atoms of a non-metal or metalloid to those atoms.", "The remaining notes are on the crystal's structure and ground state.", "Without a U, the gap in r²SCAN+rVV10 of a compound with moments on an open d shell can be several times too narrow.", "r²SCAN+rVV10 can choose the wrong magnetic order, or give one to a crystal that really has none."], "values": {"mean_charges_e": {"Na": 0.89, "Mn": 1.48, "C": 0.54, "O": -1.24, "N": -1.47, "H": 0.6, "S": 0.17}, "mean_basin_volumes_Å3": {"Na": 8.2, "Mn": 10.9, "C": 11.0, "O": 19.5, "N": 19.1, "H": 2.4, "S": 27.1}}, "structure": {"cell": {"a": 9.952, "c": 6.155}, "sites": [["Na", "1a", 0, 0, 0], ["Na", "1b", 0, 0, 0.5], ["Mn", "2d", "1/3", "2/3", 0.0311], ["C", "6g", 0.0248, 0.4166, 0.782], ["O", "6g", 0.0214, 0.8306, 0.7582], ["N", "6g", 0.147, 0.4835, 0.8665], ["H", "6g", 0.0718, 0.2706, 0.2579], ["H", "6g", 0.1064, 0.8099, 0.7719], ["S", "6g", 0.1432, 0.678, 0.3369]], "relaxed_in": "r²SCAN+rVV10", "starting_structure": "a measured one from the Crystallography Open Database"}, "ground_state": {"method": "r²SCAN+rVV10", "program": "our DFT code", "energy_above_hull_meV_per_atom": 151, "magnetic_order": "antiferromagnetic"}, "notes_on_the_results": {"notes": ["The remaining notes are on the crystal's structure and ground state.", "Its volume ends 6% smaller than in the measured structure from which it began. The calculation leaves out thermal and zero-point expansion."]}, "run_times": {"this_property": ["Our DFT code, r²SCAN+rVV10 single point with Bader charges (40 atoms, 72 k-points, spin-polarised): 76 s on 16 vCPUs (AMD EPYC)."]}}